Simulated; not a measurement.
{"formula": "C7H9ClN4O4S", "space_group": "P-1", "property": "spin–orbit splittings at the band edges", "method": {"name": "r²SCAN with spin–orbit coupling", "program": "dft", "known_error": "In our tests on 11 semiconductors with no atom heavier than tellurium, r²SCAN's split-off energies were typically 5% under the measured ones (in Carrier and Wei, arXiv:cond-mat/0403409), while its gaps are usually too narrow, and its spin splittings have had only one test against measurement (Sakano et al., arXiv:1205.3005)."}, "notes": ["The bands, and so the gap, were made self-consistent with spin–orbit coupling, with no atom moved.", "The crystal has an inversion, which with time reversal keeps every level twofold, so no band's spins are split.", "Coordinates of k are in the reciprocal axes of the conventional cell.", "The remaining notes are on the crystal's structure and ground state.", "In a crystal of molecules, the gap in r²SCAN+rVV10 was typically 35 to 45% narrower than by G₀W₀ in our tests."], "values": {"r²SCAN_gap_without_the_coupling_eV": 2.05, "r²SCAN_gap_with_the_coupling_eV": 2.05, "valence_top_at": "near k = (0, 0.33, −0.5)", "conduction_bottom_at": "zone-boundary point k = (0, 0.5, 0)", "valence_spin_splitting_meV": 0, "valence_spin_splitting_coefficient_α_eV_Å": 0, "conduction_spin_splitting_meV": 0, "conduction_spin_splitting_coefficient_α_eV_Å": 0}, "structure": {"cell": {"a": 7.476, "b": 8.55, "c": 8.852, "alpha": 104.44, "beta": 100.24, "gamma": 101.06}, "sites": [["C", "2i", 0.1297, 0.4902, 0.2661], ["C", "2i", 0.1488, 0.3621, 0.143], ["C", "2i", 0.1857, 0.796, 0.3937], ["C", "2i", 0.194, 0.6546, 0.2685], ["C", "2i", 0.2306, 0.3989, 0.0223], ["C", "2i", 0.2899, 0.5635, 0.0274], ["C", "2i", 0.3372, 0.2307, 0.495], ["H", "2i", 0.0668, 0.4647, 0.3611], ["H", "2i", 0.1015, 0.2335, 0.1404], ["H", "2i", 0.1148, 0.7737, 0.4865], ["H", "2i", 0.1929, 0.0641, 0.5917], ["H", "2i", 0.2474, 0.3026, 0.9242], ["H", "2i", 0.3123, 0.8054, 0.1477], ["H", "2i", 0.352, 0.6046, 0.9383], ["H", "2i", 0.4336, 0.1352, 0.2996], ["H", "2i", 0.4971, 0.3534, 0.3779], ["O", "2i", 0.0866, 0.9714, 0.7486], ["O", "2i", 0.2156, 0.9802, 0.016], ["O", "2i", 0.2698, 0.7841, 0.7978], ["O", "2i", 0.4131, 0.0716, 0.8561], ["N", "2i", 0.2567, 0.075, 0.5002], ["N", "2i", 0.2642, 0.9416, 0.3882], ["N", "2i", 0.2691, 0.6842, 0.147], ["N", "2i", 0.4274, 0.2398, 0.3807], ["S", "2i", 0.3129, 0.3963, 0.6327], ["Cl", "2i", 0.2475, 0.9516, 0.8563]], "relaxed_in": "r²SCAN+rVV10", "starting_structure": "a measured one from the Crystallography Open Database"}, "ground_state": {"method": "r²SCAN+rVV10", "program": "dft", "energy_above_hull_meV_per_atom": 526, "magnetic_order": "none"}, "notes_on_the_results": {"notes": ["Without the coupling, neither edge is a threefold level that lies clear of the other bands, so no split-off energy is given."]}, "run_times": {"this_property": ["r²SCAN single point, 2 runs (52 atoms): 9 s (18 k-points) and 48 s (96 k-points) on 16 vCPUs.", "r²SCAN single point with band energies, 3 runs (52 atoms, 18 k-points): from 9 s (bands at 30 k-points) to 23 s (bands at 92 k-points) on 16 vCPUs, summing to 44 s.", "r²SCAN+SOC single point with band energies (52 atoms, 18 k-points, with a search for the band edges over many further k-points): 17 s on 16 vCPUs (AMD EPYC).", "Together these used 31 vCPU-minutes."]}}